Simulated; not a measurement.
{"formula": "Ni6Rh2Zn", "space_group": "C2/m", "property": "electric field gradients and quadrupole couplings", "method": {"name": "r²SCAN", "program": "our DFT code", "known_error": "In our tests on 74 crystals, none a known magnet or with a U, 83 quadrupole couplings lay typically 10% from the measured ones, but small ones can be far off, and in four salts with nearly degenerate d orbitals Fe's Mössbauer splittings were mostly 1.6 to 3 times too large."}, "notes": ["The gradients are for atoms at rest. Vzz is the tensor's principal value of largest size. A coupling is the size of eQVzz/h, for the isotope's tabulated quadrupole moment Q (Stone, IAEA, INDC(NDS)-0833, 2021). A site's number counts its element's sites in the structure's order.", "The gradients are those of the magnetic state, whose order, uneven filling of the orbitals or slight distortion can give a site a gradient or an asymmetry that the structure's symmetry forbids. Where it makes a site's atoms differ, the largest is given. An NQR line leaves out the hyperfine field of that order, which would split it.", "The remaining notes are on the crystal's structure and ground state.", "r²SCAN can give a metal moments that are too large, or that the real one lacks, and can choose the wrong order."], "caution": "Some of these results are doubtful; see the notes after them.", "values": {"sites": {"Ni1": {"Vzz_1e21_V_per_m2": 0.95, "asymmetry": 0.05, "isotope": "61Ni", "quadrupole_coupling_size_MHz": 3.73, "highest_NQR_line_MHz": 1.86}, "Ni2": {"Vzz_1e21_V_per_m2": -2.45, "asymmetry": 0.11, "isotope": "61Ni", "quadrupole_coupling_size_MHz": 9.61, "highest_NQR_line_MHz": 4.81}, "Ni3": {"Vzz_1e21_V_per_m2": -0.85, "asymmetry": 0.14, "isotope": "61Ni", "quadrupole_coupling_size_MHz": 3.34, "highest_NQR_line_MHz": 1.67}, "Rh": {"Vzz_1e21_V_per_m2": -1.64, "asymmetry": 0.69}, "Zn": {"Vzz_1e21_V_per_m2": 2.35, "asymmetry": 0.1, "Vzz_axis": "at 45° to its shortest bond (to Ni)", "isotope": "67Zn", "quadrupole_coupling_size_MHz": 6.94, "highest_NQR_line_MHz": 2.08}}}, "structure": {"cell": {"a": 8.056, "b": 3.583, "c": 7.657, "beta": 108.72}, "sites": [["Ni", "4i", 0.0024, 0, 0.3397], ["Ni", "4i", 0.3353, 0, 0.1127], ["Ni", "4i", 0.3372, 0, 0.4451], ["Rh", "4i", 0.3276, 0, 0.7711], ["Zn", "2a", 0, 0, 0]], "relaxed_in": "r²SCAN", "starting_structure": "a calculated one from the Alexandria database"}, "ground_state": {"method": "r²SCAN", "program": "our DFT code", "energy_above_hull_meV_per_atom": 41, "magnetic_order": "ferromagnetic"}, "notes_on_the_results": {"notes": ["The gradient at Ni1, Ni2 and Ni3 is less sure than the known error says. In our repeats of gradients over 0.3 × 10²¹ V/m² that passed our other checks, our DFT code's and VASP's sizes differed by over a quarter at 17 of 48 sites of Ni and 12 of 44 of Ir, against 4% of all others.", "At Ni1, Ni2, Ni3 and Rh, a coarser mesh of k-points may change the gradient by up to a quarter, or by 0.04 × 10²¹ V/m² where it is small.", "The remaining notes are on the crystal's structure and ground state.", "The ground state leaves out spin–orbit coupling, which is strong on Rh, and can change or remove the moments, and with them the order and any gap."]}, "run_times": {"this_property": ["Our DFT code, r²SCAN single point with electric field gradients, 2 runs (9 atoms, spin-polarised): 1.8 min (1,944 k-points) and 3.6 min (3,888 k-points) on 16 vCPUs (AMD EPYC)."]}}